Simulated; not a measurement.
{"formula": "Mn2Rh3Pt3", "space_group": "Pmmm", "property": "orbital make-up of the electronic states", "method": {"name": "r²SCAN, with Löwdin's projections of the states", "program": "our DFT code", "known_error": "In our tests on 61 crystals, our DFT code and VASP agreed within 0.05 eV on a centre and 1 point on a share nine times in ten, but another choice of orbitals often changes a share by 10 to 60% of itself, and typically moves a centre by 0.1 eV, or by 0.3 for an early metal's d and 0.7 for a metal's p."}, "notes": ["Our DFT code projects the states on free atoms' orbitals, made orthogonal by Löwdin's method, and our own script averages over energy, so counts and shares are approximate.", "A shell's centre is the mean energy of the middle 80% of its filled states, over all its element's atoms, and its marks are the means around their 10% and 90% points. Its count includes its share of the bonds, so a formally empty shell has one too.", "Energies are from the Fermi level, and states are counted down to −12 eV. A shell may have gaps between its marks, so its centre is a mean and needn't be a level. Weight in a distant band can pull a mark far out, and the centre too.", "Densities of states are of both spins, and are converged to about 5%, except beside narrow peaks and in dips. Those at the Fermi level are averaged over about 0.1 eV, so beside a steep edge they take in its tail.", "The rest of the states lies in shells that aren't named, such as most elements' outer s, or in no orbital, as between the atoms. Most metals' empty p shells aren't projected on, so their neighbours' counts and shares take in part of that weight.", "These states are calculated without spin–orbit coupling, which would split Pt 5d.", "The remaining notes are on the crystal's structure and ground state.", "r²SCAN can give a metal moments that are too large, or that the real one lacks, and can choose the wrong order."], "structure": {"cell": {"a": 3.851, "b": 3.881, "c": 7.679}, "sites": [["Mn", "2q", 0, 0, 0.2479], ["Rh", "1b", 0.5, 0, 0], ["Rh", "1d", 0.5, 0, 0.5], ["Rh", "1e", 0, 0.5, 0], ["Pt", "1g", 0, 0.5, 0.5], ["Pt", "2t", 0.5, 0.5, 0.2467]], "relaxed_in": "r²SCAN", "starting_structure": "a calculated one from the Alexandria database"}, "values": {"filled_shells": {"Mn 3d": {"electrons_per_atom": 5.5, "centre_eV": -2.9, "lower_mark_eV": -5.2, "upper_mark_eV": -0.9}, "Rh 4d": {"electrons_per_atom": 8.3, "centre_eV": -2.66, "lower_mark_eV": -5.4, "upper_mark_eV": -0.6}, "Pt 5d": {"electrons_per_atom": 8.9, "centre_eV": -3.75, "lower_mark_eV": -5.8, "upper_mark_eV": -1.1}}, "states_at_the_fermi_level_per_eV_per_atom": 0.72, "mean_states_per_eV_per_atom_in_ranges_from_the_fermi_level": {"−1.5 to 0 eV": 1.23, "−0.3 to 0 eV": 0.68, "0 to 0.3 eV": 0.83, "0 to 1.5 eV": 0.57}, "shares_at_the_fermi_level_percent": {"Rh 4d": 48, "Pt 5d": 25, "Mn 3d": 10, "the rest": 17}, "states_at_the_fermi_level_per_eV_per_atom_of_its_element": {"Mn 3d": 0.3, "Rh 4d": 0.91, "Pt 5d": 0.48}}, "ground_state": {"method": "r²SCAN", "program": "our DFT code", "energy_above_hull_meV_per_atom": 21, "magnetic_order": "antiferromagnetic"}, "notes_on_the_results": {"notes": ["Within 1.5 eV of the Fermi level the density of states, per eV and atom and averaged over about 0.1 eV, is highest (1.63) at the lower end of that range. Within 1.5 eV of the Fermi level it is lowest (0.16) at +1.35 eV."]}, "run_times": {"this_property": ["Our DFT code, r²SCAN single point with density of states (16 atoms, 225 k-points, 1,377-point k-mesh for the density of states, spin-polarised): 1.9 min on 16 vCPUs (AMD EPYC)."]}}